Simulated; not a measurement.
{"formula": "Zr3Co", "space_group": "Pnma", "property": "orbital make-up of the electronic states", "method": {"name": "r²SCAN, with Löwdin's projections of the states", "program": "our DFT code", "known_error": "In our tests on 61 crystals, our DFT code and VASP agreed within 0.05 eV on a centre and 1 point on a share nine times in ten, but another choice of orbitals often changes a share by 10 to 60% of itself, and typically moves a centre by 0.1 eV, or by 0.3 for an early metal's d and 0.7 for a metal's p."}, "notes": ["Our DFT code projects the states on free atoms' orbitals, made orthogonal by Löwdin's method, and our own script averages over energy, so counts and shares are approximate.", "A shell's centre is the mean energy of the middle 80% of its filled states, over all its element's atoms, and its marks are the means around their 10% and 90% points. Its count includes its share of the bonds, so a formally empty shell has one too.", "Energies are from the Fermi level, and states are counted down to −12 eV, or −17 for Zr 4d. A shell may have gaps between its marks, so its centre is a mean and needn't be a level. Weight in a distant band can pull a mark far out, and the centre too.", "Densities of states are of both spins, and are converged to about 5%, except beside narrow peaks and in dips. Those at the Fermi level are averaged over about 0.1 eV, so beside a steep edge they take in its tail.", "The rest of the states lies in shells that aren't named, such as most elements' outer s, or in no orbital, as between the atoms. Most metals' empty p shells aren't projected on, so their neighbours' counts and shares take in part of that weight.", "The remaining notes are on the crystal's structure and ground state.", "r²SCAN puts the magnetic metals Cr, Fe and Co too low in energy beside many of their compounds, so one that has been made can seem unstable, most of all where that element is among its competing phases."], "caution": "The crystal's structure or ground state is in some doubt; see the notes after the results.", "structure": {"cell": {"a": 6.146, "b": 9.139, "c": 5.735}, "sites": [["Zr", "4c", 0.036, 0.25, 0.1557], ["Zr", "8d", 0.1809, 0.0636, 0.6684], ["Co", "4c", 0.385, 0.25, 0.9222]], "relaxed_in": "r²SCAN", "starting_structure": "a calculated one from the Alexandria database"}, "values": {"filled_shells": {"Zr 4d": {"electrons_per_atom": 3.1, "centre_eV": -1.73, "lower_mark_eV": -3.2, "upper_mark_eV": -0.3}, "Co 3d": {"electrons_per_atom": 7.9, "centre_eV": -2.14, "lower_mark_eV": -3.0, "upper_mark_eV": -1.1}}, "states_at_the_fermi_level_per_eV_per_atom": 1.21, "mean_states_per_eV_per_atom_in_ranges_from_the_fermi_level": {"−1.5 to 0 eV": 1.05, "−0.3 to 0 eV": 1.0, "0 to 0.3 eV": 0.97, "0 to 1.5 eV": 1.1}, "shares_at_the_fermi_level_percent": {"Zr 4d": 70, "Co 3d": 14, "the rest": 16}, "states_at_the_fermi_level_per_eV_per_atom_of_its_element": {"Zr 4d": 1.12, "Co 3d": 0.67}}, "ground_state": {"method": "r²SCAN", "program": "our DFT code", "energy_above_hull_meV_per_atom": 41, "magnetic_order": "none"}, "notes_on_the_results": {"notes": ["Within 1.5 eV of the Fermi level the density of states, per eV and atom and averaged over about 0.1 eV, is highest (1.32) at +1.15 eV. Within 1.5 eV of the Fermi level it is lowest (0.79) at −0.25 eV.", "The remaining notes are on the crystal's structure and ground state.", "Another structure of this formula, a measured one (COD 1524752) in space group Cmcm, lies 17 meV per atom below the crystal."]}, "run_times": {"this_property": ["Our DFT code, r²SCAN single point with density of states (16 atoms, 144 k-points, 1,056-point k-mesh for the density of states): 99 s on 16 vCPUs (Intel Xeon)."]}}